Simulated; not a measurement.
{"formula": "V5Al", "space_group": "Cmmm", "property": "altermagnetism and spin splitting", "method": {"name": "r²SCAN", "program": "dft", "known_error": "Its classing of a given order agreed with a second analysis for all 137 antiferromagnets in our tests, so it is as sure as the calculated order and structure."}, "notes": ["In the calculated order, spins are opposed in all of the V2–V2 pairs at 2.85 Å and in all of the V1–V1 pairs at 3.06 Å. An element's sites are numbered as they come in the structure. The real crystal's pattern can be another.", "The remaining notes are on the crystal's structure and ground state.", "r²SCAN's large moments on V made several metals' volumes over 5% too large in our tests."], "caution": "The crystal's structure or ground state is in some doubt; see the notes after the results.", "structure": {"cell": {"a": 4.317, "b": 12.662, "c": 3.062}, "sites": [["V", "2a", 0, 0, 0], ["V", "4i", 0, 0.3234, 0], ["V", "4j", 0, 0.1627, 0.5], ["Al", "2c", 0.5, 0, 0.5]], "relaxed_in": "r²SCAN", "starting_structure": "a calculated one from the Open Quantum Materials Database"}, "values": {"is_altermagnet": false, "largest_spin_moment_within_a_sphere_μB": 1.54}, "ground_state": {"method": "r²SCAN", "program": "dft", "energy_above_hull_meV_per_atom": 32, "magnetic_order": "antiferromagnetic"}, "notes_on_the_results": {"notes": ["It isn't an altermagnet, since a translation takes one spin's atoms to the other's, which makes the two spins' bands the same at every k-point. None of the orders that were searched is one.", "The remaining notes are on the crystal's structure and ground state.", "Only some starts reach its moments, and DFT often gives such a metal moments that the real one lacks, so this one's may not be real."]}}